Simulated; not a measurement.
{"formula": "MnFe3Al4", "space_group": "P4/mmm", "property": "Bader charges", "method": {"name": "r²SCAN, with Bader's analysis of the density", "program": "our DFT code", "known_error": "In our tests on over 100 crystals, our DFT code's and VASP's mean charges of an element differed by 0.01 e in the median, and by about 0.3 e at most, in perchlorates, where our DFT code's match a calculation with all the electrons."}, "notes": ["Sites are numbered by element in the order of the structure's list, and are given only where an element's atoms differ by 0.05 e or more.", "A Bader charge is not an oxidation state: in a salt it's usually smaller, and in an alloy it also counts how the atoms share the space.", "Our own script averages the atoms' charges, and gives any maximum of the density on a bond between two like atoms of a non-metal or metalloid to those atoms.", "Electrons between the atoms, as in an electride, count as an atom's unless the density has a maximum there.", "The remaining notes are on the crystal's structure and ground state.", "r²SCAN puts the magnetic metals Cr, Fe and Co too low in energy beside many of their compounds, so one that has been made can seem unstable, most of all where that element is among its competing phases.", "r²SCAN can give a metal moments that are too large, or that the real one lacks, and can choose the wrong order."], "caution": "The crystal's structure or ground state is in some doubt; see the notes after the results.", "structure": {"cell": {"a": 2.65, "c": 14.861}, "sites": [["Mn", "1a", 0, 0, 0], ["Fe", "1b", 0, 0, 0.5], ["Fe", "2g", 0, 0, 0.2514], ["Al", "2h", 0.5, 0.5, 0.1265], ["Al", "2h", 0.5, 0.5, 0.3753]], "relaxed_in": "r²SCAN", "starting_structure": "a calculated one from the Alexandria database"}, "values": {"mean_charges_e": {"Mn": -0.53, "Fe": -0.9, "Al": 0.8}, "charges_of_unlike_sites_e": {"Al1": 0.7, "Al2": 0.91}, "mean_basin_volumes_Å3": {"Mn": 15.0, "Fe": 16.0, "Al": 10.3}}, "ground_state": {"method": "r²SCAN", "program": "our DFT code", "energy_above_hull_meV_per_atom": 13, "magnetic_order": "ferrimagnetic"}, "notes_on_the_results": {"notes": ["The remaining notes are on the crystal's structure and ground state.", "The crystal's relaxation moved far from the starting structure."]}, "run_times": {"this_property": ["Our DFT code, r²SCAN single point with Bader charges (8 atoms, 900 k-points, spin-polarised): 49 s on 4 vCPUs (AMD EPYC)."]}}